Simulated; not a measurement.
{"formula": "Ba2Sr3In5Sn", "space_group": "P-6m2", "property": "optical response and colour of a metal", "method": {"name": "r²SCAN", "program": "dft", "known_error": "In our tests on 21 metals, its reflectance near 633 nm missed the measured one by 4 percentage points in the median, but by 19 to 28 in copper, TiN and AuAl₂, and in an earlier test by 38 in VN."}, "notes": ["The spectrum is that of independent particles, without local fields or spin–orbit coupling. The free electrons' damping isn't calculated, but taken as 0.1 eV. The transitions between bands are smeared by 0.1 eV, and their lifetimes, which would smooth peaks and dips, are left out.", "A reflectance is a flat surface's at normal incidence, and the colour is that of its mirror reflection in daylight. They and ε are means over polarisations. The film is free-standing and has that mean ε, and the sunlight is AM1.5G. The sphere is far smaller than the wavelength, and a value for a range is a mean over photon energy.", "The lowest plasmon is taken as the first energy at which ε₁ rises through zero with an ε₂ under 2, or under 5 if that zero is sharp. The strongest peak of energy loss can lie far higher. Over 8 eV ε₁ often grazes zero, so the plasmon can be many eV wide, and another zero could have counted. Its energy hasn't been tested against measurement."], "values": {"unscreened_plasma_energy_of_free_electrons_eV": 1.94, "least_unscreened_plasma_energy_over_polarisations_eV": 1.25, "polarisation_of_plasmon_and_onset": "across c", "lowest_plasmon_eV": 9.92, "interband_onset_eV": null, "reflectance_percent": {"450 nm": 49, "550 nm": 57, "633 nm": 55, "650 nm": 54}, "permittivity_at_633_nm": {"ε1": -0.55, "ε2": 21}, "interband_ε2": {"0.5 eV": 24, "0.75 eV": 25, "1 eV": 37, "1.25 eV": 44, "1.5 eV": 25, "2 eV": 21, "3 eV": 12, "5 eV": 4.2}, "plasmonic_quality_−ε1/ε2_at_633_nm": 0.03, "colour_CIELAB": {"L*": 80, "a*": -3, "b*": 7, "C*": 7}, "sunlight_absorbed_by_an_opaque_piece_percent": 44, "daylight_through_a_10_nm_film_percent": 25, "width_of_hyperbolic_range_eV": 0.0, "absorption_of_a_small_sphere_in_water_um2_per_um3": {"400 to 700 nm": 19, "700 to 1350 nm": 4.7}, "mean_interband_ε2_from_800_to_2500_nm": 32}, "structure": {"cell": {"a": 6.21, "c": 11.251}, "sites": [["Ba", "2g", 0, 0, 0.1944], ["Sr", "1c", "1/3", "2/3", 0], ["Sr", "2i", "2/3", "1/3", 0.3241], ["In", "2h", "1/3", "2/3", 0.2958], ["In", "3k", 0.1589, 0.8411, 0.5], ["Sn", "1e", "2/3", "1/3", 0]], "relaxed_in": "r²SCAN", "starting_structure": "a calculated one from the Open Quantum Materials Database"}, "ground_state": {"method": "r²SCAN", "program": "dft", "energy_above_hull_meV_per_atom": 68, "magnetic_order": "none"}, "notes_on_the_results": {"notes": ["The free electrons' plasma energy is 1.94 eV (2.2 across c and 1.2 along c). The plasmon is given for light polarised across c, where the crystal conducts best. That polarisation's ε₁ first rises through zero at 0.31 eV, but with an ε₂ of 29 that is too damped to count as a plasmon. The lowest zero that is sharp, or has little loss, is the plasmon at 9.92 eV.", "Up to 8 eV, the mean ε₂ of the transitions between bands has a local peak of 44 at 1.2 eV. For light polarised across c, the ε₂ of the transitions between bands is already over 1 at 0.3 eV, the lowest energy that is looked at, so no onset is given. A clear window, in which it stays under 1 just above the plasmon, is looked for only where the plasmon lies under 5 eV.", "At 633 nm, by axis, ε is 0.27 + 20i across c and −2.2 + 24i along c. Depending on the polarisation, it reflects 53% across c and 58% along c, a contrast of 5 points.", "The absorption of a small sphere of it in water has no strong, clear peak between 0.5 and 5 eV, but rises to 131 μm² per μm³ by 5 eV. The sphere's plasmon needs ε₁ near −3.5 and a small ε₂.", "From 1.27 eV to 1.89 eV, ε₁ is negative for one polarisation and positive for another, and that is the widest of several such stretches. But to count as hyperbolic it has to be larger in size than ε₂ in both, and no such range is 0.05 eV wide. Within that stretch it comes nearest at 1.48 eV, where ε is −6.7 + 26i across c and 5.8 + 25i along c."]}, "run_times": {"this_property": ["r²SCAN single point with independent-particle optics (11 atoms, 196 k-points, 190 bands, k·p interpolation between the k-points): 2.7 min on 4 vCPUs (AMD EPYC)."]}}